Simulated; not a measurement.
{"series": "N replaced by 3 X (1.2 per nm², or 1/8 for each (1×1) cell of the unreconstructed face), on bare HfN(100)", "what_changes": "the halogen X", "about": "These values are gathered from the members' own records, and the series may have further members that aren't given here. A pair of members is compared in the methods that have both. The methods disagree on it if two put it in opposite orders, each by more than any stated margin, and it's otherwise too close to tell if one is within that margin. Signs are counted likewise. A percentage is null where the mean size is within the margin. Agreement between methods doesn't show that they're right.", "quantities": [{"quantity": "the mean energy of N(surface) + 3 HX(g) → 3 X(surface) + NH₃(g), in eV", "methods_and_checks": ["r²SCAN+rVV10, on the lowest structures that a search on learned potentials and DFT's relaxations found. A mean or a change counts from the starting surface. RPBE and rev-vdW-DF2 are single points on the r²SCAN+rVV10 structures and lattice, and of those only rev-vdW-DF2 has dispersion. The cell keeps the untreated lattice, so a modified layer can be strained. Energies have no zero-point, thermal or spin–orbit terms, and none is a barrier. These values haven't been checked against measurements."], "members": [{"member": "F", "note": "The added atoms lie on the surface, and break none of its back bonds. Its own record lists a doubt.", "r²SCAN+rVV10": -5.68, "RPBE": -5.03, "rev-vdW-DF2": -4.69}, {"member": "Cl", "note": "The added atoms lie on the surface, and break none of its back bonds. Its own record lists a doubt.", "r²SCAN+rVV10": -5.47, "RPBE": -4.4, "rev-vdW-DF2": -4.46}], "agreement": {"margin": 0.03, "all methods": {"on_each_member's_sign": {"agree": 2, "disagree": 0}, "on_each_pair's_order": {"agree": 1, "disagree": 0}}, "RPBE against r²SCAN+rVV10": {"on_each_member's_sign": {"agree": 2, "disagree": 0}, "on_each_pair's_order": {"agree": 1, "disagree": 0}, "mean_difference": 0.86, "mean_absolute_difference_as_percent_of_the_mean_size": 15.4, "mean_absolute_difference_in_changes_between_members_as_percent_of_their_mean_size": 200.0}, "rev-vdW-DF2 against r²SCAN+rVV10": {"on_each_member's_sign": {"agree": 2, "disagree": 0}, "on_each_pair's_order": {"agree": 1, "disagree": 0}, "mean_difference": 1.0, "mean_absolute_difference_as_percent_of_the_mean_size": 17.9, "mean_absolute_difference_in_changes_between_members_as_percent_of_their_mean_size": 9.5}}}, {"quantity": "the change of the work function, in eV", "methods_and_checks": ["r²SCAN+rVV10, on the lowest structures that a search on learned potentials and DFT's relaxations found. A mean or a change counts from the starting surface. RPBE and rev-vdW-DF2 are single points on the r²SCAN+rVV10 structures and lattice, and of those only rev-vdW-DF2 has dispersion. The cell keeps the untreated lattice, so a modified layer can be strained. Energies have no zero-point, thermal or spin–orbit terms, and none is a barrier. These values haven't been checked against measurements."], "members": [{"member": "F", "note": "Its own record lists a doubt.", "r²SCAN+rVV10": 1.99, "RPBE": 2.06, "rev-vdW-DF2": 1.9}, {"member": "Cl", "note": "Its own record lists a doubt.", "r²SCAN+rVV10": 2.45, "RPBE": 2.54, "rev-vdW-DF2": 2.3}], "agreement": {"margin": 0.03, "all methods": {"on_each_member's_sign": {"agree": 2, "disagree": 0}, "on_each_pair's_order": {"agree": 1, "disagree": 0}}, "RPBE against r²SCAN+rVV10": {"on_each_member's_sign": {"agree": 2, "disagree": 0}, "on_each_pair's_order": {"agree": 1, "disagree": 0}, "mean_difference": 0.08, "mean_absolute_difference_as_percent_of_the_mean_size": 3.6, "mean_absolute_difference_in_changes_between_members_as_percent_of_their_mean_size": 4.3}, "rev-vdW-DF2 against r²SCAN+rVV10": {"on_each_member's_sign": {"agree": 2, "disagree": 0}, "on_each_pair's_order": {"agree": 1, "disagree": 0}, "mean_difference": -0.12, "mean_absolute_difference_as_percent_of_the_mean_size": 5.4, "mean_absolute_difference_in_changes_between_members_as_percent_of_their_mean_size": 13.0}}}, {"quantity": "the energy to take off HfX(g), in eV", "methods_and_checks": ["r²SCAN+rVV10. Each value is one local removal from the lowest structure that a search found, with ligands from within 5 Å. What stays behind was only relaxed, so a value is an upper bound, and can jump by several eV between members with the atom that was within reach and how well its hole heals. All the methods share those structures, so their agreement doesn't make such a jump a trend in etching. None has been checked against a measurement. RPBE and rev-vdW-DF2 are single points on the r²SCAN+rVV10 structures and lattice, and of those only rev-vdW-DF2 has dispersion. The cell keeps the untreated lattice, so a modified layer can be strained. Energies have no zero-point, thermal or spin–orbit terms, and none is a barrier."], "members": [{"member": "F", "note": "Bonds cut: 5 Hf–N. It had 1 of its 1 ligand already. Its own record lists a doubt.", "r²SCAN+rVV10": 8.08, "RPBE": 6.55, "rev-vdW-DF2": 7.77}, {"member": "Cl", "note": "Bonds cut: 5 Hf–N. It had 1 of its 1 ligand already. Its own record lists a doubt.", "r²SCAN+rVV10": 8.37, "RPBE": 6.65, "rev-vdW-DF2": 8.13}], "agreement": {"margin": 0.03, "all methods": {"on_each_member's_sign": {"agree": 2, "disagree": 0}, "on_each_pair's_order": {"agree": 1, "disagree": 0}}, "RPBE against r²SCAN+rVV10": {"on_each_member's_sign": {"agree": 2, "disagree": 0}, "on_each_pair's_order": {"agree": 1, "disagree": 0}, "mean_difference": -1.62, "mean_absolute_difference_as_percent_of_the_mean_size": 19.8, "mean_absolute_difference_in_changes_between_members_as_percent_of_their_mean_size": 65.5}, "rev-vdW-DF2 against r²SCAN+rVV10": {"on_each_member's_sign": {"agree": 2, "disagree": 0}, "on_each_pair's_order": {"agree": 1, "disagree": 0}, "mean_difference": -0.275, "mean_absolute_difference_as_percent_of_the_mean_size": 3.3, "mean_absolute_difference_in_changes_between_members_as_percent_of_their_mean_size": 24.1}}}]}